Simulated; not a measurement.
{"formula": "SrScIrO6", "space_group": "P312", "property": "lattice thermal conductivity", "of": {"temperature_K": 600}, "method": {"name": "the phonons' Boltzmann equation with three-phonon, four-phonon and isotope scattering but none by electrons or spins, and wave-like tunnelling between branches, on forces from r²SCAN", "program": "The DFT code, phono3py 4.13 and FourPhonon 1.3, with our own scripts for the force constants", "known_error": "In our test on six metals, against the lattice's part in published calculations that have the electrons' scattering, three came within 15% and three were about 2 to 4 times too high, and four carbides and nitrides that we checked for their high values were 4 to 9 times too high."}, "notes": ["The crystal is taken as perfectly ordered, and any mixing of its elements on one kind of site, as in a solid solution, would usually lower the conductivity, and greatly if their masses differ widely.", "The conductivity is a mean over directions, for the perfect lattice as it is at 0 K, whether or not that survives to this temperature.", "The force constants were fitted to the forces in 158 randomly displaced supercells, without the long-range forces of Born charges, which need a gap.", "The forces are those of the ferromagnetic state that was calculated, at 0 K. Heat that the spins carry is left out, and so is their scattering of phonons. That scattering would lower the lattice's part, above all where the spins are disordered.", "In r²SCAN the crystal has no gap, or one of under 0.1 eV. Heat that electrons carry, which is most of a good metal's, is left out, and so is their scattering of phonons. In our test, InAs, InSb and black phosphorus, whose calculated gaps are under 0.1 eV, came within 13% of their measured conductivities. Cu, TiC and θ-TaN came within 15% of the lattice's part in published calculations that have that scattering, but W was 4 times as high. Al was about 2 to 3.5 times as high as published even without it. TiN, HfN, TaC and NbC, which were checked for their high values, were 4 to 9 times as high as published lattice parts.", "The strongest bonds set the cubic forces' share, which says little of a loosely held atom.", "The carriers' medians are weighted by the heat that each mode carries, and that of the free path needn't be the product of the other two. These medians follow whichever modes still carry the heat, so more scattering can raise them.", "Branches are counted from the lowest at each wavevector.", "The phonons' mesh has 1,331 wavevectors, and a listed mode's share of the heat is that of all its equivalent wavevectors together. The modes nearest Γ also stand for the longer waves that the mesh misses, so their shares, and those of the lowest frequencies, depend on the mesh.", "Tunnelling between branches is in the conductivity, and is left out of the shares of the heat and of the medians.", "The heat capacity and the diffusivity too are the vibrations' alone.", "The supercells' electrons are smeared by 0.2 eV, which weakens any anomaly that comes from the Fermi surface.", "Wavevectors q are in the reciprocal axes of the conventional cell.", "The values leave out spin–orbit coupling.", "The remaining notes are on the crystal's structure and ground state.", "Without a U, r²SCAN can turn an insulating oxide or halide with moments into a metal.", "The magnetic orders were compared without spin–orbit coupling, which is strong on Ir, and can change which is lowest.", "r²SCAN can give a metal moments that are too large, or that the real one lacks, and can choose the wrong order."], "caution": "Some of these results are doubtful; see the notes after them.", "values": {"conductivity_W_per_m_K": 1.7, "conductivity_by_axis_W_per_m_K": {"a": 1.8, "b": 1.8, "c": 1.3}, "isotopically_pure_conductivity_W_per_m_K": 1.7, "conductivity_in_100_nm_grains_W_per_m_K": 1.4, "conductivity_by_axis_within_one_100_nm_grain_W_per_m_K": {"a": 1.6, "b": 1.6, "c": 1.1}, "frequency_below_which_heat_is_carried_in_100_nm_grains_cm-1": {"50%": 58, "90%": 272}, "percent_of_heat_by_the_lowest_three_branches_in_100_nm_grains": 78, "lattice_thermal_diffusivity_mm2_per_s": 0.61, "isochoric_heat_capacity_MJ_per_m3_K": 2.7, "heat_carriers": {"median_free_path_nm": 8.6, "median_speed_km_per_s": 2.3, "median_lifetime_ps": 3.6, "percent_of_heat_capacity_that_carries_half_the_heat": 0.99}, "frequency_below_which_heat_is_carried_cm-1": {"50%": 53, "90%": 239}, "percent_of_heat_by_frequency_cm-1": {"0 to 100": 82, "100 to 200": 7, "200 to 300": 4, "300 to 400": 1, "400 to 500": 0, "500 to 600": 2, "over 600": 4}, "percent_of_heat_by_branch": {"1": 23, "2": 29, "3": 29, "4": 2, "5": 1, "6": 2, "7 to 27": 14}, "modes_that_carry_the_most_heat": [{"branch": 3, "at": "q = (1/11, 0, 0)", "equivalent_wavevectors": 6, "frequency_cm-1": 38, "speed_km_per_s": 5.6, "lifetime_ps": 10, "percent_of_heat": 6.5}, {"branch": 1, "at": "q = (1/11, 0, 1/11)", "equivalent_wavevectors": 12, "frequency_cm-1": 22, "speed_km_per_s": 2.4, "lifetime_ps": 22, "percent_of_heat": 4.4}, {"branch": 3, "at": "q = (1/11, 0, 1/11)", "equivalent_wavevectors": 12, "frequency_cm-1": 45, "speed_km_per_s": 5.0, "lifetime_ps": 5.2, "percent_of_heat": 4.4}, {"branch": 2, "at": "q = (1/11, 0, 1/11)", "equivalent_wavevectors": 12, "frequency_cm-1": 23, "speed_km_per_s": 3.0, "lifetime_ps": 11, "percent_of_heat": 3.4}, {"branch": 3, "at": "q = (0, 0, 1/11)", "equivalent_wavevectors": 2, "frequency_cm-1": 23, "speed_km_per_s": 3.9, "lifetime_ps": 26, "percent_of_heat": 2.4}, {"branch": 1, "at": "q = (1/11, 0, 0)", "equivalent_wavevectors": 6, "frequency_cm-1": 15, "speed_km_per_s": 2.0, "lifetime_ps": 26, "percent_of_heat": 2.2}, {"branch": 2, "at": "q = (1/11, 0, 0)", "equivalent_wavevectors": 6, "frequency_cm-1": 21, "speed_km_per_s": 3.1, "lifetime_ps": 10, "percent_of_heat": 2.0}, {"branch": 3, "at": "q = (1/11, 1/11, 0)", "equivalent_wavevectors": 6, "frequency_cm-1": 64, "speed_km_per_s": 5.1, "lifetime_ps": 5.2, "percent_of_heat": 2.0}], "heat_capacity_weighted_anharmonic_linewidth_percent_of_frequency": 5.3, "cubic_forces_at_classical_thermal_displacements_percent_of_harmonic": 23, "four_phonon_percent_of_heat_carrying_phonons_scattering": 12, "tunnelling_percent_of_conductivity": 18}, "structure": {"cell": {"a": 5.303, "c": 5.278}, "sites": [["Sr", "1a", 0, 0, 0], ["Sc", "1d", "1/3", "2/3", 0.5], ["Ir", "1f", "2/3", "1/3", 0.5], ["O", "6l", 0.3852, 0.0274, 0.7041]], "relaxed_in": "r²SCAN", "starting_structure": "a calculated one from the Alexandria database"}, "ground_state": {"method": "r²SCAN", "program": "dft", "energy_above_hull_meV_per_atom": 92, "magnetic_order": "ferromagnetic"}, "notes_on_the_results": {"notes": ["The conductivity would be 12% higher without four-phonon scattering, and unchanged in the relaxation-time approximation.", "Our own correction for the longest sound waves, which phono3py's mesh samples poorly, gives 9% of the conductivity.", "The grains' walls are taken to scatter every phonon. The conductivity in grains includes 0.30 W/(m K) of tunnelling, which was calculated again with the walls' scattering added to the modes' widths. The values by axis within one grain include tunnelling.", "Tunnelling isn't calculated again for the mean values without four-phonon scattering and with one isotope of each element, but is held at 0.30 W/(m K).", "By the fitted force constants, the lowest optical mode at Γ is 103 cm⁻¹, with 35% of its kinetic energy on Sr, 32% on O, 19% on Ir and 15% on Sc; and the lowest mode of the waves that double the cell, at L, is 33 cm⁻¹, moving the atoms mostly perpendicular to c, with 43% of its kinetic energy on Sr, 28% on Ir and 20% on O. Under 40 cm⁻¹ the fit can be off by tens of cm⁻¹, and can hide a weak instability. A mode can be low because its atoms are heavy, so these shares needn't show which atom is held most loosely.", "At 600 K its phonons are strongly damped. Heat then also shifts their frequencies, which is left out, and can change the value by a third or more.", "A separate calculation of its harmonic spectrum, by frozen waves, found no imaginary mode at its own wavevectors.", "The remaining notes are on the crystal's structure and ground state.", "The Ir ions lie on a symmetry axis and, by a rough count from the net moment, may have their d level partly filled. Uniform strains that split it led to no clearly lower state, but no run started from a Jahn–Teller distortion that alternates from ion to ion. So r²SCAN could have missed a gap that needs such a distortion, or an order of the orbitals or charges."]}, "run_times": {"this_property": ["Drawing of randomly displaced supercells: 1 s on 4 vCPUs (AMD EPYC).", "r²SCAN single point, 162 runs (spin-polarised): from 16 s (27 atoms, 60 k-points) to 1.8 min (45 atoms, 84 k-points) on 16 vCPUs (AMD EPYC), summing to 1.9 h.", "phono3py and FourPhonon, phonon Boltzmann transport with three-phonon scattering and randomly sampled four-phonon processes, after a fit of force constants to given forces (9 atoms, 1,331 three-phonon q-points): 4.5 min on 16 vCPUs (AMD EPYC).", "Together these used 32 vCPU-hours."]}}